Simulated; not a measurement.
{"formula": "SrZrNi2As2", "space_group": "P6_3/mmc", "property": "plasma frequency and Fermi velocity", "method": {"name": "r²SCAN", "program": "The DFT code and BoltzTraP2 26.3.1", "known_error": "In our tests on 28 metals, its plasma frequencies missed the measured ones by 13% in the median and were mostly too high, most of all in the magnets Fe and FeSn, at 1.7 and 2.6 times the measured."}, "notes": ["BoltzTraP2 interpolated the bands from 3366 irreducible k-points. The sums over the Fermi surface are at 300 K, without spin–orbit coupling. The plasma frequency is Drude's, unscreened. All electrons are taken to have one mean free path λ, which isn't calculated. Correlations that make electrons heavier are left out."], "structure": {"cell": {"a": 4.01, "c": 15.978}, "sites": [["Sr", "2b", 0, 0, 0.25], ["Zr", "2a", 0, 0, 0], ["Ni", "4f", "1/3", "2/3", 0.0988], ["As", "4f", "1/3", "2/3", 0.6114]], "relaxed_in": "r²SCAN", "starting_structure": "a calculated one, made by putting other elements into a structure from the Materials Project or the Crystallography Open Database and relaxing it with the learned potential PET-OMat"}, "values": {"plasma_frequency_eV": 3.14, "rms_fermi_velocity_1e5_m_per_s": 4.54, "resistivity_times_mean_free_path_1e-16_ohm_m2": 23.8, "lowest_plasma_frequency_eV": 0.91, "highest_plasma_frequency_eV": 3.79, "resistivity_times_mean_free_path_along_best_axis_1e-16_ohm_m2": 16.5, "resistivity_times_mean_free_path_along_worst_axis_1e-16_ohm_m2": 221}, "ground_state": {"method": "r²SCAN", "program": "dft", "energy_above_hull_meV_per_atom": 0, "magnetic_order": "none"}, "notes_on_the_results": {"notes": ["The plasma frequency is 3.79 eV in the ab plane and 0.91 along c, with a root mean square of 3.14. On their own k-mesh, these sums have 0.34 states per eV and atom at the Fermi level.", "The resistivity times λ is 16.5 × 10⁻¹⁶ Ω m² in the ab plane and 221 along c, with a harmonic mean of 23.8."]}, "run_times": {"this_property": ["r²SCAN single point with band energies (12 atoms, 300 k-points, bands at 38 k-points): 20 s on 4 vCPUs (AMD EPYC).", "r²SCAN single point with band energies, 13 runs (12 atoms, 300 k-points): from 14 s (bands at 90 k-points) to 42 s (bands at 1,122 k-points) on 16 vCPUs (AMD EPYC), summing to 5.3 min.", "BoltzTraP2, band interpolation and Boltzmann transport, 5 runs (12 atoms, 11 bands): from 5 s (38 irreducible k-points) to 20 s (1,344 irreducible k-points) on 4 vCPUs (AMD EPYC), summing to 44 s.", "BoltzTraP2, band interpolation and Boltzmann transport (12 atoms, 11 bands, 3,366 irreducible k-points): 3.0 min on 32 vCPUs (AMD EPYC).", "Together these used 3.1 vCPU-hours."]}}